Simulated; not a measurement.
{"formula": "Ba3Al2SnSi", "space_group": "Imm2", "property": "surface energy and work function", "of": {"face": "(0 1 1)", "terminations": ["Ba, with Ba at 0.96 Å and Si at 1.87 Å beneath it as cut", "Ba, with Sn at 0.93 Å beneath it as cut"]}, "method": {"name": "r²SCAN on a slab", "program": "dft", "known_error": "In our r²SCAN tests, work functions were 0.2 eV too low on average and up to 0.7 (37 faces of 16 crystals), and five elements' mean surface energies within 21% of measurement; compounds' are untested."}, "notes": ["The surface stress is rough: in our test on one face of a metal, it went from 0.8 to 1.9 N/m with the mesh and the thickness.", "The cut breaks 12.8 Ba–Al (3.49 to 3.68 Å), 8.5 Ba–Ba (4.24 to 4.37 Å), 6.4 Ba–Si (3.57 to 3.71 Å) and 6.4 Ba–Sn (3.59 to 3.85 Å) bonds per nm², for the two new faces together.", "The slab's two sides differ, so its energy and stress are their means, and any pair of numbers is in the order of the terminations.", "The slab is bare and stoichiometric. A learned potential (PET-OMat) chose its cut and starting positions, from which r²SCAN relaxed it, with its middle held. A reconstruction may have been missed, and no other thickness was tried.", "The values leave out spin–orbit coupling."], "values": {"mean_surface_energy_J_per_m2": 0.77, "work_function_eV": [2.42, 2.35], "mean_tensile_surface_stress_averaged_over_directions_N_per_m": 0.6, "outer_atoms_move_out_from_slab_middle_A": [{"Ba": -0.25}, {"Ba": -0.24}]}, "structure": {"cell": {"a": 4.46, "b": 5.221, "c": 20.36}, "sites": [["Ba", "2a", 0, 0, 0], ["Ba", "2a", 0, 0, 0.367], ["Ba", "2b", 0, 0.5, 0.6773], ["Al", "2b", 0, 0.5, 0.1134], ["Al", "2b", 0, 0.5, 0.2396], ["Sn", "2a", 0, 0, 0.8161], ["Si", "2a", 0, 0, 0.5476]], "relaxed_in": "r²SCAN", "starting_structure": "a calculated one from the Open Quantum Materials Database", "slab": {"atoms": 21, "thickness_A": 15.2, "surface_cell": {"a": 4.46, "b": 10.74, "gamma": 78.0}}}, "ground_state": {"method": "r²SCAN", "program": "dft", "energy_above_hull_meV_per_atom": 23, "magnetic_order": "none"}, "notes_on_the_results": {"notes": ["Another cut of this face gives 0.76 J/m², as the mean of its two sides."]}, "run_times": {"this_property": ["The learned potential PET-OMat, first guess at the structure, which DFT may not use (7 atoms): 11 s on 4 vCPUs (AMD EPYC).", "The learned potential PET-OMat, screening and relaxations of candidate slabs, 3 runs (at most 112 atoms): from 49 s (1 face) to 2.4 min (13 faces) on 16 vCPUs (AMD EPYC), summing to 4.1 min.", "r²SCAN relaxation in a fixed cell, 5 runs (cell with vacuum): from 28 s (14 atoms, 63 k-points, 5 steps) to 2.4 min (28 atoms, 28 k-points, 6 steps) on 16 vCPUs, summing to 8.1 min.", "r²SCAN single point, 8 runs: from 28 s (7 atoms, 990 k-points) to 3.7 min (28 atoms, 66 k-points, cell with vacuum) on 16 vCPUs, summing to 12 min.", "Together these used 6.4 vCPU-hours.", "These runs were for 5 cuts of its faces together."]}}